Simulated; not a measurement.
{"formula": "BaAl2Sb2O7", "space_group": "R32", "property": "surface energy and band edges", "of": {"face": "(0 1 -1 2)", "termination": "SbO, with O at 0.77 Å beneath it as cut"}, "method": {"name": "r²SCAN on a slab, with HSE06 for the band edges that are marked so", "program": "dft", "known_error": "In our tests on ten faces, ionisation energies were on average 0.4 eV off in HSE06 and 0.8 in r²SCAN, and up to 1.1 and 1.7 too low (MgO), and seven faces' affinities 0.3 and 0.4 eV off on average, and up to 0.9 and 1.2; the surface energy is untested."}, "notes": ["The band edges are the crystal's own, and leave out the face's states in the gap.", "The cut breaks 4.3 Ba–O (2.79 Å) and 4.3 Sb–O (1.96 Å) bonds per nm², for the two new faces together.", "The slab is bare and stoichiometric. A learned potential (PET-OMat) chose its cut and starting positions, from which r²SCAN relaxed it, with its middle held. A reconstruction may have been missed.", "The values leave out spin–orbit coupling.", "The remaining notes are on the crystal's structure and ground state.", "The gap in r²SCAN is typically 20 to 30% too narrow, by our tests."], "caution": "Some of these results are doubtful; see the notes after them.", "values": {"surface_energy_J_per_m2": 0.94, "ionisation_energy_eV": 6.13, "electron_affinity_eV": 2.35, "ionisation_energy_hse06_eV": 6.56, "electron_affinity_hse06_eV": 2.11, "gap_at_face_eV": 3.12, "filled_surface_states_above_valence_top_eV": 0.55, "empty_surface_states_below_conduction_bottom_eV": 0.11, "tensile_surface_stress_averaged_over_directions_N_per_m": 1.7, "outer_atoms_move_out_from_slab_middle_A": {"Sb": -0.12, "O": 0.08}}, "structure": {"cell": {"a": 5.461, "c": 24.014}, "sites": [["Ba", "3a", 0, 0, 0], ["Al", "6c", 0, 0, 0.4286], ["Sb", "6c", 0, 0, 0.2205], ["O", "3b", 0, 0, 0.5], ["O", "18f", -0.0001, 0.5899, 0.0691]], "relaxed_in": "r²SCAN", "starting_structure": "a calculated one from the Materials Project", "slab": {"atoms": 60, "thickness_A": 22.0, "surface_cell": {"a": 5.46, "b": 8.6, "gamma": 90.0}}}, "ground_state": {"method": "r²SCAN", "program": "dft", "energy_above_hull_meV_per_atom": 2, "magnetic_order": "none"}, "notes_on_the_results": {"notes": ["Another cut of this face, which the learned potential puts about as low or lower, wasn't calculated to the end or failed a check."]}, "run_times": {"this_property": ["The learned potential PET-OMat, first guess at the structure, which DFT may not use (12 atoms): 8 s on 4 vCPUs (AMD EPYC).", "The learned potential PET-OMat, screening and relaxations of candidate slabs, 3 runs (at most 128 atoms): from 2.5 min (1 face) to 14 min (13 faces) on 16 vCPUs, summing to 20 min.", "r²SCAN relaxation in a fixed cell (48 atoms, 6 k-points, cell with vacuum, 6 steps): 2.2 min on 4 vCPUs (Intel Xeon 6975P-C).", "r²SCAN relaxation in a fixed cell, 4 runs (cell with vacuum): from 30 s (36 atoms, 6 k-points, 7 steps) to 48 s (72 atoms, 6 k-points, 6 steps) on 16 vCPUs (AMD EPYC), summing to 2.8 min.", "r²SCAN single point, 5 runs: from 20 s (36 atoms, 6 k-points, cell with vacuum) to 66 s (48 atoms, 12 k-points, cell with vacuum) on 4 vCPUs, summing to 2.9 min.", "r²SCAN single point, 8 runs: from 19 s (48 atoms, 6 k-points, cell with vacuum) to 3.6 min (60 atoms, 70 k-points, cell with vacuum) on 16 vCPUs (AMD EPYC), summing to 8.7 min.", "r²SCAN single point with band energies, 2 runs (12 k-points, cell with vacuum): 85 s (60 atoms, bands at 22 k-points) and 96 s (72 atoms, bands at 18 k-points) on 16 vCPUs (AMD EPYC).", "r²SCAN single point with band energies, 2 runs (12 atoms, bands at 1 k-point): 6 s (32 k-points) and 7 s (36 k-points) on 4 vCPUs (AMD EPYC).", "HSE06 single point with band energies (12 atoms, 36 k-points, bands at 2 k-points): 21 s on 16 vCPUs (AMD EPYC).", "HSE06 single point, 2 runs (6 k-points, cell with vacuum): 12 min (36 atoms) and 16 min (48 atoms) on 16 vCPUs (AMD EPYC).", "Together these used 17 vCPU-hours.", "These runs were for 4 cuts of its faces together."]}}